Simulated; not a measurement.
{"formula": "TaCoP", "space_group": "Pnma", "property": "surface energy and work function", "of": {"face": "(2 1 0)", "termination": "P, with Ta at 0.24 Å beneath it as cut"}, "method": {"name": "r²SCAN on a slab", "program": "dft", "known_error": "In our r²SCAN tests on four faces of Fe and Ni, work functions were 0.25 to 1.0 eV too low, and Fe's mean surface energy matched measurement; other magnets' are untested."}, "notes": ["The slab was started in the crystal's magnetic order, and no other was tried at the face.", "The surface stress is rough: in our test on one face of a metal, it went from 0.8 to 1.9 N/m with the mesh and the thickness.", "The moments are sizes, for each element's outermost atoms, however deep those lie. Each is within a sphere whose radius is about 0.4 of its atom's shortest bond, so a change in that bond at the face changes the value by that alone.", "The cut breaks 18.5 Ta–Co (2.74 to 2.83 Å), 12.3 Co–P (2.25 Å), 12.3 Ta–P (2.58 to 2.59 Å), 9.2 Ta–Ta (2.99 to 3.23 Å) and 3.1 Co–Co (2.66 Å) bonds per nm², for the two new faces together.", "The slab is bare and stoichiometric. A learned potential (PET-OMat) chose its cut and starting positions, from which r²SCAN relaxed it. A reconstruction may have been missed, and no other thickness was tried.", "The values leave out spin–orbit coupling.", "The remaining notes are on the crystal's structure and ground state.", "r²SCAN can give a metal moments that are too large, or that the real one lacks, and can choose the wrong order."], "structure": {"cell": {"a": 6.073, "b": 3.566, "c": 6.94}, "sites": [["Ta", "4c", 0.0223, 0.25, 0.1717], ["Co", "4c", 0.1439, 0.25, 0.5656], ["P", "4c", 0.2795, 0.25, 0.8796]], "relaxed_in": "r²SCAN", "starting_structure": "a calculated one from the Materials Project", "slab": {"atoms": 60, "thickness_A": 11.6, "surface_cell": {"a": 6.94, "b": 9.37, "gamma": 90.0}}}, "values": {"surface_energy_J_per_m2": 1.96, "work_function_eV": 4.39, "tensile_surface_stress_averaged_over_directions_N_per_m": 3.6, "outer_atoms_move_out_from_slab_middle_A": {"P": 0.03}, "moment_within_spheres_of_topmost_atoms_μB": {"Co": 1.0}, "their_moment_within_spheres_in_the_crystal_μB": {"Co": 0.71}}, "ground_state": {"method": "r²SCAN", "program": "dft", "energy_above_hull_meV_per_atom": 0, "magnetic_order": "ferromagnetic"}, "run_times": {"this_property": ["The learned potential PET-OMat, first guess at the structure, which DFT may not use (12 atoms): 9 s on 4 vCPUs (Intel Xeon).", "The learned potential PET-OMat, screening and relaxations of candidate slabs, 3 runs (at most 96 atoms): from 41 s (1 face) to 2.8 min (13 faces) on 16 vCPUs (AMD EPYC), summing to 4.2 min.", "r²SCAN relaxation in a fixed cell, 5 runs (spin-polarised, cell with vacuum): from 70 s (24 atoms, 66 k-points, 6 steps) to 11 min (48 atoms, 33 k-points, 10 steps) on 16 vCPUs (AMD EPYC), summing to 21 min.", "r²SCAN single point, 9 runs (spin-polarised): from 37 s (12 atoms, 1,440 k-points) to 8.7 min (48 atoms, 64 k-points, cell with vacuum) on 16 vCPUs (AMD EPYC), summing to 21 min.", "Together these used 12 vCPU-hours.", "These runs were for 5 cuts of its faces together."]}}